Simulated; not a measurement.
{"formula": "Zn2Ga9Al", "space_group": "P4/mmm", "property": "orbital make-up of the electronic states", "method": {"name": "r²SCAN, with Löwdin's projections of the states", "program": "our DFT code", "known_error": "In our tests on 61 crystals, our DFT code and VASP agreed within 0.05 eV on a centre and 1 point on a share nine times in ten, but another choice of orbitals often changes a share by 10 to 60% of itself, and typically moves a centre by 0.1 eV, or by 0.3 for an early metal's d and 0.7 for a metal's p."}, "notes": ["Our DFT code projects the states on free atoms' orbitals, made orthogonal by Löwdin's method, and our own script averages over energy, so counts and shares are approximate.", "A shell's centre is the mean energy of the middle 80% of its filled states, over all its element's atoms, and its marks are the means around their 10% and 90% points. Its count includes its share of the bonds, so a formally empty shell has one too.", "In our tests against measurement (in arXiv:1505.05245 and arXiv:2007.11150), r²SCAN put the d states of Zn and Cd 1.6 to 3.2 eV too high.", "Energies are from the Fermi level, and states are counted down to −17 eV. A shell may have gaps between its marks, so its centre is a mean and needn't be a level. Weight in a distant band can pull a mark far out, and the centre too.", "Densities of states are of both spins, and are converged to about 5%, except beside narrow peaks and in dips. Those at the Fermi level are averaged over about 0.1 eV, so beside a steep edge they take in its tail.", "The rest of the states lies in shells that aren't named, such as most elements' outer s, or in no orbital, as between the atoms. Most metals' empty p shells aren't projected on, so their neighbours' counts and shares take in part of that weight."], "caution": "The crystal's structure or ground state is in some doubt; see the notes after the results.", "values": {"filled_shells": {"Zn 3d": {"electrons_per_atom": 10.0, "centre_eV": -7.71, "lower_mark_eV": -8.1, "upper_mark_eV": -7.3}, "Ga 4s": {"electrons_per_atom": 1.2, "centre_eV": -5.5, "lower_mark_eV": -10.2, "upper_mark_eV": -1.0}, "Ga 4p": {"electrons_per_atom": 2.0, "centre_eV": -4.37, "lower_mark_eV": -9.3, "upper_mark_eV": -0.7}, "Al 3p": {"electrons_per_atom": 2.0, "centre_eV": -4.24, "lower_mark_eV": -9.3, "upper_mark_eV": -0.7}}, "states_at_the_fermi_level_per_eV_per_atom": 0.38, "mean_states_per_eV_per_atom_in_ranges_from_the_fermi_level": {"−1.5 to 0 eV": 0.36, "−0.3 to 0 eV": 0.38, "0 to 0.3 eV": 0.36, "0 to 1.5 eV": 0.37}, "shares_at_the_fermi_level_percent": {"Ga 4p": 58, "Ga 4s": 21, "Al 3p": 6, "Zn 3d": 1, "the rest": 14}, "states_at_the_fermi_level_per_eV_per_atom_of_its_element": {"Zn 3d": 0.012, "Ga 4s": 0.11, "Ga 4p": 0.3, "Al 3p": 0.29}}, "structure": {"cell": {"a": 5.105, "c": 8.042}, "sites": [["Zn", "2g", 0, 0, 0.3373], ["Ga", "1c", 0.5, 0.5, 0], ["Ga", "2e", 0, 0.5, 0.5], ["Ga", "2h", 0.5, 0.5, 0.3336], ["Ga", "4i", 0, 0.5, 0.168], ["Al", "1a", 0, 0, 0]], "relaxed_in": "r²SCAN", "starting_structure": "a calculated one from the Alexandria database"}, "ground_state": {"method": "r²SCAN", "program": "our DFT code", "energy_above_hull_meV_per_atom": 151, "magnetic_order": "none"}, "notes_on_the_results": {"notes": ["Within 1.5 eV of the Fermi level the density of states, per eV and atom and averaged over about 0.1 eV, is highest (0.41) at −0.30 eV. Within 1.5 eV of the Fermi level it is lowest (0.31) at −1.15 eV.", "The remaining notes are on the crystal's structure and ground state.", "The crystal's relaxation moved far from the starting structure."]}, "run_times": {"this_property": ["Our DFT code, r²SCAN single point with density of states (12 atoms, 245 k-points, 1,352-point k-mesh for the density of states): 22 s on 16 vCPUs (Intel Xeon)."]}}